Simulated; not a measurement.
{"formula": "NdVO4", "space_group": "I4_1/amd", "property": "relaxed structure and ground state", "method": {"name": "r²SCAN", "program": "our DFT code", "in_general": "The crystal is relaxed with density functional theory in our DFT code, a plane-wave PAW code, using r²SCAN, a meta-GGA functional, with spin. DFT starts from a learned potential's guess (PET-MAD or PET-OMat) where that lies near the starting structure, and from the starting structure too where the guess goes far. A few collinear magnetic orders are tried wherever a moment survives, and the relaxation keeps the starting symmetry unless such an order lowers it. All this is at 0 K, for perfectly ordered crystals, without zero-point energy, spin–orbit coupling, a Hubbard U or long-range dispersion forces.", "caveats": ["Holding 4f in the core leaves false steps in formation energy. Beyond La's own error against measurement, our sesquioxides in plain r²SCAN are bound too weakly by 0.4 eV for each Pr, 0.25 for Nd and 0.1 for Sm, and too strongly by up to 0.1 for Tb to Er and 0.2 for Tm.", "The steps are smaller in alloys. The energy above competing phases mostly cancels these steps. A frozen 4f shell overstates the lanthanides' contraction. In our r²SCAN tests against measured cells, insulators' volumes were typically 2% too large with Pr or Nd and 1 to 2% too small with Dy to Tm, against 0.5% too large with Y, La or Lu.", "Our PAW files hold the 4f electrons of Nd in the core, as those of a trivalent ion, so its 4f moments and levels are left out unless a method treats that shell by name."]}, "notes": ["Nd is calculated as trivalent, with its 4f electrons held in the core, so their moment and levels are left out. Its PAW file is pslibrary's, regenerated by Quantum ESPRESSO 7.5's atomic code with an added f projector that was set by agreement with VASP.", "Holding 4f in the core leaves false steps in formation energy. Beyond La's own error against measurement, our sesquioxides in plain r²SCAN are bound too weakly by 0.4 eV for each Pr, 0.25 for Nd and 0.1 for Sm, and too strongly by up to 0.1 for Tb to Er and 0.2 for Tm. Gd's and Lu's, with 4f in the valence, are 0.15 and 0.2 too weak on that scale. The steps are smaller in alloys. The energy above competing phases mostly cancels these steps. A frozen 4f shell overstates the lanthanides' contraction. In our r²SCAN tests against measured cells, insulators' volumes were typically 2% too large with Pr or Nd and 1 to 2% too small with Dy to Tm, against 0.5% too large with Y, La or Lu."], "structure": {"origin_choice": 2, "cell": {"a": 7.362, "c": 6.437}, "sites": [["Nd", "4a", 0, 0.75, 0.125], ["V", "4b", 0, 0.25, 0.375], ["O", "16h", 0, 0.0708, 0.2062]], "relaxed_in": "r²SCAN", "starting_structure": "a measured one from the Crystallography Open Database", "before_relaxation": {"space_group": "I4_1/amd", "origin_choice": 2, "cell": {"a": 7.33, "c": 6.43}, "sites": [["Nd", "4a", 0, 0.75, 0.125], ["V", "4b", 0, 0.25, 0.375], ["O", "16h", 0, 0.06, 0.225]]}}, "values": {"volume_Å3_per_atom": 14.54, "density_g_per_cm3": 4.93, "formation_energy_eV_per_atom": -3.252, "band_gap_eV": 3.38, "least_direct_gap_eV": 3.38, "magnetic_order_without_4f_moments": "none"}, "measured": ["Measured at an unlisted temperature: a = 7.330 Å and c = 6.430 Å (Milligan and Vernon, Journal of Physical Chemistry 56, 145, 1952; COD 1527827). The relaxed volume is 1.0% larger. In the measured cell, the relaxed fractional coordinates put every atom within 0.15 Å of its measured place."], "notes_on_the_results": {"notes": ["Relaxed NdVO₄: space group I4_1/amd, 12 atoms in the primitive cell, 14.54 Å³ per atom, 4.93 g/cm³", "Neighbours: Nd has 8 O (4 at 2.42 and 4 at 2.51 Å) [distorted NdO₈ triangular dodecahedron]. V has 4 O at 1.71 Å [VO₄ tetrahedron, angles 101 to 114°]. O has 1 V at 1.71 Å and 2 Nd at 2.42 and 2.51 Å. The shortest Nd–V distance is 3.22 Å.", "DFT ends in this structure both from the starting structure and from a learned potential's guess.", "Formation energy: −3.252 eV per atom, from double hcp Nd (space group P6_3/mmc), bcc V (space group Im-3m) and O₂ molecules.", "Magnetism: no moments survive from a start with parallel spins. Nd's 4f moment is left out, since its 4f electrons are held in the core.", "Band gap (r²SCAN): 3.38 eV, direct, at Γ."]}, "run_times": {"this_calculation": ["The learned potential PET-OMat, first guess at the structure, which DFT may not use (12 atoms): 9 s on 4 vCPUs (AMD EPYC).", "Our DFT code, r²SCAN single point, 3 runs (12 atoms): from 5 s (6×6×6 k-mesh) to 10 s (4×4×4 k-mesh, spin-polarised) on 4 vCPUs (AMD EPYC), summing to 23 s.", "Our DFT code, r²SCAN relaxation, 2 runs (12 atoms, 6 steps): 14 s (32 k-points) and 39 s (45 k-points) on 4 vCPUs.", "Our DFT code, r²SCAN single point with band energies, 3 runs (12 atoms, 45 k-points): from 3 s (bands at 9 k-points) to 6 s (bands at 60 k-points) on 4 vCPUs (AMD EPYC), summing to 12 s.", "Together these used 6.5 vCPU-minutes."]}}